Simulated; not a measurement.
{"formula": "Co5Rh2", "space_group": "C2/c", "property": "Bader charges", "method": {"name": "r²SCAN, with Bader's analysis of the density", "program": "our DFT code", "known_error": "In our tests on over 100 crystals, our DFT code's and VASP's mean charges of an element differed by 0.01 e in the median, and by about 0.3 e at most, in perchlorates, where our DFT code's match a calculation with all the electrons."}, "notes": ["Sites are numbered by element in the order of the structure's list, and are given only where an element's atoms differ by 0.05 e or more.", "A Bader charge is not an oxidation state: in a salt it's usually smaller, and in an alloy it also counts how the atoms share the space.", "Our own script averages the atoms' charges, and gives any maximum of the density on a bond between two like atoms of a non-metal or metalloid to those atoms.", "Electrons between the atoms, as in an electride, count as an atom's unless the density has a maximum there.", "The remaining notes are on the crystal's structure and ground state.", "r²SCAN puts the magnetic metals Cr, Fe and Co too low in energy beside many of their compounds, so one that has been made can seem unstable, most of all where that element is among its competing phases.", "r²SCAN can give a metal moments that are too large, or that the real one lacks, and can choose the wrong order."], "caution": "The crystal's structure or ground state is in some doubt; see the notes after the results.", "values": {"mean_charges_e": {"Co": 0.18, "Rh": -0.44}, "charges_of_unlike_sites_e": {"Co1": 0.26, "Co2": 0.17, "Co3": 0.15}, "mean_basin_volumes_Å3": {"Co": 10.6, "Rh": 14.8}}, "structure": {"cell": {"a": 11.326, "b": 4.406, "c": 6.643, "beta": 94.48}, "sites": [["Co", "4e", 0, 0.1681, 0.25], ["Co", "8f", 0.1506, 0.1667, 0.9635], ["Co", "8f", 0.2132, 0.3238, 0.3171], ["Rh", "8f", 0.0749, 0.3232, 0.6055]], "relaxed_in": "r²SCAN", "starting_structure": "a calculated one from the Alexandria database"}, "ground_state": {"method": "r²SCAN", "program": "our DFT code", "energy_above_hull_meV_per_atom": 35, "magnetic_order": "ferromagnetic"}, "notes_on_the_results": {"notes": ["The remaining notes are on the crystal's structure and ground state.", "The ground state leaves out spin–orbit coupling, which is strong on Rh, and can change or remove the moments, and with them the order and any gap."]}, "run_times": {"this_property": ["Our DFT code, r²SCAN single point with Bader charges (14 atoms, 576 k-points, spin-polarised): 2.0 min on 16 vCPUs (Intel Xeon)."]}}